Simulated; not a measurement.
{"material": "amorphous SiO₂/largely crystalline HfO₂ with an oxide layer of 75% Dy and 25% Ca", "family": "dipole layers between amorphous silica and largely crystalline hafnia", "design": {"dopant": "Ca", "codopant": "Dy", "share": 75}, "added_cations_1e14_per_cm2": {"Ca": 1.81, "Dy": 5.44}, "method": "Learned potentials made this structure. NEP89 quenched the two films, and PET-MAD relaxed them, and then, with every mass set to 25 u, melted the middle of the stack at 5000 K, held it at 3200 K for 4.5 ps, cooled it to 1400 K in 9 ps and then to 100 K, and relaxed it. r²SCAN in our DFT code at 500 eV (PAW, Γ point, dipole correction) then relaxed it for up to 12 steps, towards 0.12 eV/Å. Atoms tagged 0 stayed where the potentials put them, and those tagged 2 moved as one body. The undoped stacks' and crystalline oxides' values were calculated beforehand in our DFT code, with the same PAW files. A threshold shift is the vacuum step of a blank, which is the same stack with a layer of HfO₂, less this stack's. The learned potential is poor for open 4f shells, so it melted Y in place of Dy, and only the DFT relaxation tells the two apart. There Dy is trivalent, with its 4f electrons held in the core, so their levels are left out of the gap.", "check_against_measurements": "This method missed its check: for six elements, differences between mean shifts were 0.32 V off, where 0.25 was allowed and predicting no change gives 0.44. That supports a large change's direction, and not its size. The other quantities are unchecked. No measured shift was compared for Ca. Measured with Dy alone, in other stacks: about −0.25 V from a 1 nm cap, of which an unknown share reached the interface (Van Elshocht et al., Journal of Vacuum Science and Technology B 27, 209, 2009).", "limits": "There is no silicon channel, gate metal or fixed charge, and the layer was put at the interface by hand. The potentials have no explicit long-range electrostatics. PET-MAD's energies favour large dipoles more than r²SCAN's do, so it probably exaggerates differences between layers. The slab's free faces can set its gap. The melt's height is fixed by an assumed volume for each oxide, which the added thickness mostly repeats.", "note": "This is one small glass. Its step scatters from glass to glass by 0.6 to 1.2 V, depending on the layer, so only the mean of many is a prediction. A state's shares are as our DFT code divides it among the atoms, and another division would give other shares.", "caution": "Some of these results are doubtful; see the notes after them.", "zero_of_the_shifts": "The blank only adds HfO₂ to HfO₂, which should shift nothing, yet its vacuum step lies 0.26 ± 0.05 V from that of the stack with no layer, for an unknown cause. So the zero of these shifts is unsure by about that much, and those from the blank were mostly more negative than the measured ones.", "threshold_shift_of_all_cells_V": {"mean": -0.595, "standard_error": 0.078, "cells": 128, "mean_from_the_stack_with_no_layer": -0.33}, "r2SCAN": {"vacuum_step_hafnia_less_silica_eV": -2.094, "slab_gap_eV": 3.054, "highest_filled_state_shares": {"O": 0.94, "Si": 0.04, "Hf": 0.0, "Dy": 0.0, "Ca": 0.02}, "lowest_empty_state_shares": {"O": 0.4, "Si": 0.0, "Hf": 0.6, "Dy": 0.0, "Ca": 0.0}, "threshold_shift_V": 1.346, "largest_force_left_eV_per_angstrom": 0.073, "dopants": {"Ca": {"effective_coordination_number": 3.92, "oxygen_bond_angstrom": 2.308, "share_of_its_oxygens_on_Si": 0.67, "share_of_its_oxygens_on_Hf": 0.22}, "Dy": {"effective_coordination_number": 5.05, "oxygen_bond_angstrom": 2.237, "share_of_its_oxygens_on_Si": 0.44, "share_of_its_oxygens_on_Hf": 0.48}}, "Si_O_Si_bridges": 42, "oxygens_on_one_Si": 12, "O_O_bonds": 0}, "structure_from_the_learned_potentials": {"cell_angstrom": [10.5, 10.5, 29.0], "elements": "O Si Si O Si Si O O O O O O O O Si Si O Si O O Si O Si O O O O O O O O O Si Si Si Si O Si O O O O O O O O O Si Si Si O O Si O Si Si Si O O Si O Si O O O O O O O O Si O O O O Hf O Hf Hf O O Hf O O Hf O O O O O O O O O Hf O O O O Hf Hf O Hf Hf Hf O O Hf O Hf O O Hf Hf Hf O Hf O Hf Hf O Hf O O O O O O O O O O O O Hf O O Hf O O Hf Hf O O O O Dy Ca O Ca Dy O O O Dy O O Dy O O Dy O Dy", "tags": "0011110101001001111010101000011110000011100111111000010001011110000010012121122121112112222211121212122112222122222112121111111221211112222112121111111111111111111", "positions_angstrom": [[3.792, 8.636, 7.69], [7.759, 6.128, 5.957], [8.581, 1.024, 8.637], [5.998, 4.233, 14.336], [10.246, 8.865, 8.776], [1.144, 10.366, 11.03], [2.529, 9.743, 5.761], [3.867, 5.401, 9.822], [0.84, 8.974, 7.564], [9.611, 7.422, 8.823], [9.82, 1.981, 8.092], [0.315, 0.647, 6.072], [8.37, 8.74, 14.461], [5.934, 2.507, 5.666], [5.158, 8.145, 8.431], [6.872, 8.45, 14.009], [9.323, 3.281, 11.546], [3.166, 1.239, 9.106], [3.843, 8.755, 12.035], [5.305, 6.587, 8.049], [3.536, 2.703, 11.71], [7.894, 6.068, 7.568], [2.677, 8.866, 13.138], [7.062, 10.428, 5.621], [3.173, 9.65, 14.48], [6.581, 5.103, 5.509], [7.075, 1.338, 7.818], [5.059, 8.904, 5.383], [7.426, 7.683, 5.548], [5.318, 8.484, 9.986], [6.306, 7.585, 17.203], [6.47, 8.738, 12.425], [9.2, 4.903, 11.618], [0.003, 4.905, 6.096], [1.467, 10.311, 6.845], [2.9, 5.617, 5.89], [6.392, 8.9, 7.688], [5.436, 4.038, 5.974], [3.804, 4.314, 12.095], [5.235, 6.52, 11.76], [8.117, 1.441, 10.136], [0.161, 3.307, 5.942], [8.515, 2.015, 5.77], [7.9, 5.23, 12.61], [2.545, 0.268, 10.302], [0.471, 9.163, 10.182], [3.239, 2.635, 10.064], [9.071, 1.712, 11.578], [5.242, 8.127, 11.569], [7.073, 1.446, 6.2], [10.377, 5.223, 7.694], [4.625, 1.343, 8.398], [3.629, 8.592, 6.054], [8.852, 5.254, 10.002], [6.535, 8.962, 6.049], [9.963, 1.967, 6.472], [4.356, 5.309, 8.314], [6.016, 4.211, 10.537], [9.2, 5.596, 5.374], [4.84, 5.119, 11.094], [7.101, 1.31, 16.328], [7.132, 5.387, 14.048], [9.063, 9.997, 8.517], [1.372, 5.433, 5.422], [4.016, 4.548, 5.303], [2.956, 5.472, 7.515], [5.168, 4.098, 7.589], [2.117, 0.875, 7.919], [10.485, 0.985, 11.196], [3.246, 7.139, 5.482], [9.157, 5.873, 8.547], [5.906, 9.439, 14.905], [4.319, 7.377, 23.697], [2.718, 4.26, 18.297], [0.821, 10.191, 23.652], [6.115, 7.907, 19.125], [3.862, 1.002, 19.684], [0.821, 3.571, 22.162], [4.321, 8.823, 22.175], [6.086, 10.049, 18.238], [6.073, 4.986, 21.681], [2.822, 5.818, 19.555], [8.177, 5.352, 15.305], [6.263, 4.596, 17.398], [4.32, 3.57, 22.165], [7.688, 8.905, 20.111], [3.238, 5.711, 15.545], [6.072, 10.236, 21.691], [0.82, 4.936, 23.637], [7.818, 10.19, 23.652], [7.823, 4.937, 23.638], [2.571, 4.985, 21.682], [0.794, 3.354, 20.066], [9.515, 0.756, 17.729], [2.812, 9.744, 19.034], [7.818, 2.133, 23.693], [7.311, 6.233, 19.237], [7.818, 7.377, 23.696], [3.612, 9.787, 17.222], [6.069, 6.232, 23.267], [9.762, 4.667, 19.445], [4.318, 2.131, 23.696], [0.821, 8.824, 22.178], [2.62, 2.633, 19.522], [7.9, 2.131, 17.948], [2.571, 2.456, 21.88], [9.571, 7.71, 21.886], [7.82, 8.824, 22.176], [9.569, 10.236, 21.696], [6.071, 4.572, 19.453], [6.069, 7.71, 21.884], [2.57, 10.237, 21.693], [9.57, 6.231, 23.268], [9.569, 0.989, 23.276], [2.57, 6.232, 23.267], [0.76, 9.28, 19.725], [0.604, 2.121, 16.981], [0.82, 2.133, 23.692], [9.278, 10.029, 19.398], [6.07, 0.985, 23.274], [2.604, 7.562, 18.468], [7.596, 6.086, 17.048], [4.944, 1.895, 11.869], [1.741, 1.207, 18.363], [0.792, 6.01, 19.76], [7.94, 3.786, 19.973], [2.105, 2.916, 15.95], [9.569, 2.458, 21.882], [4.324, 10.189, 23.649], [9.087, 8.739, 17.891], [4.321, 4.936, 23.638], [4.458, 8.988, 20.036], [0.414, 0.915, 15.446], [2.208, 7.454, 13.686], [5.371, 0.11, 16.345], [9.571, 4.985, 21.68], [6.068, 2.457, 21.881], [7.819, 3.572, 22.163], [2.571, 7.711, 21.885], [4.247, 3.763, 20.158], [5.869, 0.666, 19.81], [2.57, 0.987, 23.275], [4.526, 1.677, 15.387], [0.82, 7.377, 23.696], [4.792, 6.285, 19.495], [7.932, 1.052, 19.694], [0.343, 7.513, 18.183], [6.396, 2.023, 13.797], [2.359, 2.347, 12.715], [1.861, 5.305, 13.338], [2.908, 7.834, 15.887], [8.186, 1.242, 12.781], [9.594, 3.312, 17.787], [6.443, 6.884, 14.241], [4.286, 4.025, 16.032], [0.856, 8.372, 16.285], [9.456, 5.865, 17.855], [2.419, 1.221, 14.509], [1.527, 9.872, 12.533], [0.043, 5.506, 12.181], [9.626, 9.67, 15.893], [6.011, 2.429, 18.782], [5.922, 2.23, 9.85]]}, "structure_after_r2SCAN": {"cell_angstrom": [10.5, 10.5, 29.0], "elements": "O Si Si O Si Si O O O O O O O O Si Si O Si O O Si O Si O O O O O O O O O Si Si Si Si O Si O O O O O O O O O Si Si Si O O Si O Si Si Si O O Si O Si O O O O O O O O Si O O O O Hf O Hf Hf O O Hf O O Hf O O O O O O O O O Hf O O O O Hf Hf O Hf Hf Hf O O Hf O Hf O O Hf Hf Hf O Hf O Hf Hf O Hf O O O O O O O O O O O O Hf O O Hf O O Hf Hf O O O O Dy Ca O Ca Dy O O O Dy O O Dy O O Dy O Dy", "tags": "0011110101001001111010101000011110000011100111111000010001011110000010012121122121112112222211121212122112222122222112121111111221211112222112121111111111111111111", "positions_angstrom": [[3.792, 8.636, 7.69], [7.759, 6.128, 5.957], [8.595, 0.998, 8.614], [5.981, 3.965, 14.205], [10.258, 8.84, 8.773], [1.214, 10.28, 11.004], [2.529, 9.743, 5.761], [3.856, 5.365, 9.818], [0.84, 8.974, 7.564], [9.602, 7.411, 8.844], [9.82, 1.981, 8.092], [0.315, 0.647, 6.072], [8.48, 8.349, 14.322], [5.934, 2.507, 5.666], [5.158, 8.145, 8.431], [6.963, 8.134, 13.924], [9.434, 3.185, 11.444], [3.17, 1.222, 9.094], [3.956, 8.724, 11.984], [5.305, 6.587, 8.049], [3.542, 2.634, 11.668], [7.894, 6.068, 7.568], [2.772, 8.695, 13.059], [7.062, 10.428, 5.621], [3.262, 9.402, 14.44], [6.581, 5.103, 5.509], [7.075, 1.338, 7.818], [5.059, 8.904, 5.383], [7.426, 7.683, 5.548], [5.393, 8.459, 9.972], [6.282, 7.16, 17.044], [6.594, 8.532, 12.369], [9.222, 4.796, 11.544], [0.003, 4.905, 6.096], [1.467, 10.311, 6.845], [2.9, 5.617, 5.89], [6.392, 8.9, 7.688], [5.436, 4.038, 5.974], [3.833, 4.228, 12.063], [5.246, 6.432, 11.726], [8.15, 1.373, 10.125], [0.161, 3.307, 5.942], [8.515, 2.015, 5.77], [7.87, 5.013, 12.482], [2.606, 0.2, 10.279], [0.518, 9.092, 10.172], [3.18, 2.602, 10.05], [9.148, 1.629, 11.529], [5.32, 8.026, 11.521], [7.073, 1.446, 6.2], [10.377, 5.223, 7.694], [4.625, 1.343, 8.398], [3.629, 8.592, 6.054], [8.847, 5.191, 9.964], [6.535, 8.962, 6.049], [9.963, 1.967, 6.472], [4.356, 5.309, 8.314], [6.011, 4.139, 10.476], [9.2, 5.596, 5.374], [4.845, 5.04, 11.059], [7.164, 0.973, 16.155], [7.137, 5.086, 13.925], [9.084, 9.978, 8.507], [1.372, 5.433, 5.422], [4.016, 4.548, 5.303], [2.956, 5.472, 7.515], [5.168, 4.098, 7.589], [2.117, 0.875, 7.919], [10.564, 0.899, 11.182], [3.246, 7.139, 5.482], [9.157, 5.873, 8.547], [5.999, 9.1, 14.831], [4.411, 6.906, 23.466], [2.891, 3.887, 18.09], [0.913, 9.72, 23.421], [6.168, 7.492, 18.952], [3.948, 0.586, 19.508], [0.913, 3.1, 21.931], [4.413, 8.352, 21.944], [6.186, 9.657, 18.053], [6.165, 4.515, 21.45], [2.905, 5.435, 19.353], [8.22, 4.962, 15.139], [6.283, 4.243, 17.195], [4.412, 3.099, 21.934], [7.786, 8.447, 19.894], [3.191, 5.372, 15.352], [6.165, 9.765, 21.46], [0.912, 4.465, 23.406], [7.91, 9.719, 23.421], [7.915, 4.466, 23.406], [2.663, 4.514, 21.45], [0.904, 2.925, 19.826], [9.591, 0.328, 17.541], [2.871, 9.345, 18.87], [7.91, 1.662, 23.462], [7.384, 5.82, 19.037], [7.91, 6.906, 23.465], [3.707, 9.414, 17.094], [6.162, 5.761, 23.036], [9.844, 4.249, 19.219], [4.41, 1.66, 23.464], [0.913, 8.353, 21.947], [2.734, 2.219, 19.284], [8.002, 1.716, 17.783], [2.663, 1.985, 21.649], [9.663, 7.239, 21.655], [7.912, 8.352, 21.945], [9.661, 9.765, 21.465], [6.144, 4.148, 19.232], [6.162, 7.238, 21.653], [2.662, 9.766, 21.462], [9.662, 5.76, 23.036], [9.661, 0.518, 23.045], [2.662, 5.761, 23.036], [0.821, 8.816, 19.519], [0.673, 1.69, 16.817], [0.912, 1.662, 23.461], [9.346, 9.579, 19.184], [6.162, 0.514, 23.043], [2.691, 7.153, 18.254], [7.638, 5.724, 16.865], [4.934, 1.792, 11.814], [1.813, 0.761, 18.197], [0.876, 5.575, 19.544], [8.025, 3.344, 19.726], [2.159, 2.553, 15.862], [9.661, 1.986, 21.651], [4.416, 9.718, 23.418], [9.163, 8.299, 17.665], [4.413, 4.465, 23.407], [4.525, 8.556, 19.834], [0.524, 0.528, 15.27], [2.333, 7.246, 13.508], [5.414, -0.201, 16.207], [9.663, 4.514, 21.449], [6.16, 1.986, 21.65], [7.911, 3.101, 21.932], [2.663, 7.24, 21.654], [4.364, 3.297, 19.95], [5.956, 0.268, 19.618], [2.662, 0.516, 23.044], [4.572, 1.386, 15.264], [0.912, 6.906, 23.465], [4.871, 5.861, 19.354], [8.018, 0.614, 19.521], [0.43, 7.077, 17.95], [6.44, 1.77, 13.737], [2.373, 2.295, 12.692], [1.857, 5.102, 13.247], [3.028, 7.504, 15.729], [8.284, 1.156, 12.744], [9.681, 2.898, 17.586], [6.484, 6.588, 14.178], [4.28, 3.712, 15.894], [0.96, 7.985, 16.085], [9.515, 5.449, 17.655], [2.495, 0.965, 14.342], [1.632, 9.759, 12.504], [0.022, 5.444, 12.145], [9.751, 9.275, 15.713], [6.09, 2.006, 18.563], [5.962, 2.149, 9.843]]}, "notes_on_the_results": {"known_limit": "Where our DFT code holds a lanthanide's 4f shell in the core, it uses pslibrary's PAW files with an added f projector. That projector was set by agreement with VASP, so a repeat in VASP isn't wholly independent. "}, "run_times": ["melt and quench of 2 cells with the learned potential PET-MAD, 64 runs (163 atoms): 2,611 to 8,496 s each on 4 vCPUs (AMD EPYC, Intel Xeon).", "r²SCAN relaxation in our DFT code, 128 runs (163 atoms): 133 to 1,072 s each on 16 vCPUs (AMD EPYC, Intel Xeon).", "HSE06 single point in our DFT code, 4 runs (163 atoms): 507 to 1,267 s each on 16 vCPUs (AMD EPYC, Intel Xeon)."]}